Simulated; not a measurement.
{"material": "amorphous Al₇₈Zr₂₂ oxide", "family": "silicate glasses and oxynitrides", "design": {"base": "Al", "second": "Zr", "second_percent": 22, "third": null, "third_percent": 0, "fourth": null, "fourth_percent": 0, "nitrogen": 0}, "nominal_atomic_percent": {"Al": 29.89, "O": 61.69, "Zr": 8.43}, "method": "One cell of this glass, which learned potentials quenched from the melt and DFT then relaxed. One cell's values scatter about the glass's. Springs kept the hot anions from pairing. So fast a quench leaves more disorder than a real glass has, and the composition may really crystallise or unmix. VASP then calculated the cells in r²SCAN+rVV10 at one k-point, without spin. A cell counts as relaxed if no force is over 0.15 eV/Å. A learned potential proposes how the ions follow a strain or a field, and directions in which it slides are pinned. That can leave one cell's modulus a fifth too high. The moduli are Voigt's averages, an upper bound. Neighbours are counted within 1.32 times the cation's usual distance to its three nearest anions, and their means are over the cations. The mean bond length averages each kind of bond's median. The formation energy is from the elements' crystals and molecules, whose runs had their own cutoff and k-meshes, with no correction. The electrons' responses are plain r²SCAN's. The spectrum is of independent electrons on a finer mesh, with the empty bands raised by HSE06's shift. Tauc's line is fitted where α is 30,000 to 200,000 per cm, and no gap is given where it ends well below the cells' lowest transitions. The index is at 633 nm, from ε∞ in a finite field, with that spectrum's dispersion.", "check_against_measurements": {"summary": "Against measurements on dense films and bulk glasses of oxides and oxynitrides, this method's mean error, and its root-mean-square error in a change, were: density 1% low and 5% (45 cases); Young's modulus 18% low and 21% (29 cases); index 1% high and 3% (34 cases); dielectric constant κ 3% low and 37% (76 cases); Tauc gap 13% low and 23% (31 cases, and 1 with no value). Over amorphous materials of all sorts, they were 1% high and 2% for 50 bond lengths, and 1% high and 13% for 53 coordination numbers. No formation energy or thermal conductivity was compared.", "properties": {"density": {"bar": "met", "least_change_taken_as_resolved": "12%"}, "Young's modulus": {"bar": "missed, with an error in a change of 21% (23% among films), against a bar of 11% and 64% for predicting no change", "least_change_taken_as_resolved": "26%"}, "refractive index": {"bar": "missed, with an error in a change of 4.1% among films, against a bar of 3.5% and 19% for predicting no change", "least_change_taken_as_resolved": "7%"}, "dielectric constant κ": {"bar": "missed, with an error in a change of 37% (45% among films), against a bar of 15% and 90% for predicting no change", "least_change_taken_as_resolved": "45%"}, "Tauc gap": {"bar": "missed, with an error in a change of 23%, against a bar of 9% and 39% for predicting no change", "least_change_taken_as_resolved": "26%"}, "mean bond length": {"bar": "missed, with an error in a change of 2.7% among films, against a bar of 2% and 22% for predicting no change", "least_change_taken_as_resolved": "4%"}, "mean coordination number": {"bar": "missed, with an error in a change of 13% (15% among films), against a bar of 10% and 69% for predicting no change", "least_change_taken_as_resolved": "17%"}}}, "atoms_in_the_cell": {"Al": 30, "O": 63, "Zr": 9}, "density_g_per_cm3": 3.79, "youngs_modulus_gpa": 127.188, "mean_coordination": 5.026, "mean_bond_length_angstrom": 1.904, "formation_energy_ev_per_atom": -3.317, "bulk_modulus_gpa": 105.432, "shear_modulus_gpa": 48.958, "failures": [], "structure_from_the_learned_potential": {"cubic_cell_side_angstrom": 10.492, "positions_angstrom": {"Al": [[6.746, 8.808, 6.683], [6.497, 1.594, 6.497], [4.486, 7.331, 6.396], [8.379, 2.578, 1.614], [3.21, 4.614, 5.049], [5.959, 1.135, 1.381], [10.241, 3.251, 9.493], [1.351, 0.708, 8.006], [5.149, 2.442, 3.753], [4.495, 0.626, 8.842], [3.637, 1.836, 5.921], [4.752, 7.732, 9.156], [0.471, 6.005, 4.194], [1.383, 4.289, 1.51], [3.759, 9.374, 1.395], [7.267, 6.534, 0.842], [9.229, 2.283, 6.852], [2.756, 6.628, 0.182], [5.992, 4.588, 6.168], [1.834, 1.264, 0.195], [9.51, 10.1, 0.631], [10.22, 6.225, 10.191], [10.453, 7.525, 2.039], [0.716, 1.032, 5.339], [2.832, 1.748, 2.708], [7.025, 4.848, 3.338], [2.995, 7.354, 3.86], [0.223, 0.317, 2.74], [9.808, 3.711, 4.113], [2.021, 8.236, 6.954]], "O": [[6.057, 4.278, 7.896], [7.598, 2.044, 7.895], [9.768, 3.715, 7.845], [0.495, 7.436, 6.53], [8.424, 3.856, 2.944], [2.731, 0.276, 1.472], [6.491, 1.192, 3.229], [1.101, 9.388, 7.967], [1.042, 7.08, 0.503], [2.81, 0.668, 9.238], [6.466, 7.756, 10.346], [3.574, 8.164, 0.19], [3.207, 3.428, 6.623], [10.216, 0.812, 7.077], [5.857, 1.129, 9.92], [10.112, 10.325, 4.517], [10.442, 2.633, 5.339], [3.732, 5.813, 3.857], [0.284, 0.745, 0.9], [3.052, 8.095, 5.493], [8.046, 2.007, 5.523], [6.692, 2.716, 1.102], [0.55, 4.527, 3.045], [3.338, 2.998, 4.146], [9.045, 6.718, 0.886], [5.687, 2.938, 5.472], [4.295, 0.83, 4.472], [3.374, 7.644, 7.874], [1.999, 2.677, 1.354], [9.533, 6.943, 3.494], [10.098, 9.232, 2.056], [7.425, 9.164, 3.542], [8.339, 8.085, 6.151], [0.877, 1.974, 9.248], [5.086, 9.498, 9.003], [2.886, 5.189, 1.223], [9.712, 5.12, 5.242], [5.723, 8.088, 5.189], [5.825, 7.558, 7.595], [1.675, 5.413, 5.432], [1.381, 7.213, 3.19], [6.938, 6.439, 2.585], [4.533, 3.322, 9.793], [1.505, 1.082, 3.66], [9.278, 1.525, 2.77], [7.021, 5.423, 5.019], [8.765, 2.931, 10.379], [6.519, 5.008, 0.298], [4.453, 5.52, 6.311], [7.696, 9.587, 7.974], [7.891, 0.302, 0.808], [5.407, 9.964, 1.607], [4.469, 2.12, 1.994], [9.768, 6.594, 8.549], [9.262, 9.089, 9.766], [2.17, 0.915, 6.389], [1.854, 5.113, 8.35], [5.579, 4.03, 3.026], [6.596, 10.417, 5.727], [3.833, 8.634, 3.001], [0.301, 4.561, 0.082], [4.165, 6.019, 9.675], [4.842, 1.309, 7.259]], "Zr": [[4.79, 4.221, 1.125], [8.217, 0.458, 4.249], [9.636, 8.605, 7.802], [5.396, 9.718, 3.855], [3.798, 4.517, 8.248], [6.777, 3.081, 9.457], [6.981, 9.637, 9.837], [7.805, 7.334, 4.352], [0.341, 5.394, 7.039]]}}, "structure_relaxed_by_dft": {"cubic_cell_side_angstrom": 10.495, "positions_angstrom": {"Al": [[6.743, 8.809, 6.684], [6.503, 1.594, 6.506], [4.482, 7.331, 6.403], [8.386, 2.598, 1.62], [3.207, 4.613, 5.052], [5.983, 1.128, 1.381], [10.245, 3.256, 9.495], [1.353, 0.707, 8.012], [5.155, 2.442, 3.756], [4.5, 0.632, 8.85], [3.641, 1.834, 5.923], [4.755, 7.737, 9.16], [0.473, 6.003, 4.189], [1.386, 4.292, 1.51], [3.765, 9.374, 1.398], [7.265, 6.534, 0.84], [9.231, 2.281, 6.856], [2.76, 6.625, 0.175], [5.997, 4.588, 6.177], [1.837, 1.263, 0.195], [9.508, 10.111, 0.633], [10.221, 6.23, 10.189], [10.463, 7.531, 2.034], [0.718, 1.029, 5.341], [2.837, 1.747, 2.708], [7.023, 4.858, 3.345], [3.003, 7.349, 3.85], [0.22, 0.324, 2.74], [9.809, 3.705, 4.116], [2.016, 8.238, 6.949]], "O": [[6.062, 4.26, 7.901], [7.61, 2.026, 7.902], [9.758, 3.717, 7.851], [0.484, 7.451, 6.524], [8.422, 3.866, 2.953], [2.735, 0.273, 1.471], [6.497, 1.195, 3.231], [1.107, 9.395, 7.969], [1.045, 7.077, 0.503], [2.813, 0.675, 9.24], [6.458, 7.756, 10.351], [3.584, 8.154, 0.202], [3.21, 3.429, 6.611], [10.218, 0.806, 7.082], [5.868, 1.129, 9.924], [10.109, 10.333, 4.517], [10.446, 2.633, 5.349], [3.743, 5.809, 3.863], [0.283, 0.75, 0.897], [3.042, 8.077, 5.489], [8.044, 2.015, 5.525], [6.697, 2.72, 1.105], [0.55, 4.515, 3.045], [3.34, 2.999, 4.136], [9.045, 6.726, 0.882], [5.682, 2.935, 5.478], [4.3, 0.832, 4.477], [3.374, 7.668, 7.873], [2.007, 2.678, 1.351], [9.544, 6.948, 3.488], [10.101, 9.239, 2.056], [7.429, 9.165, 3.546], [8.34, 8.093, 6.154], [0.878, 1.978, 9.249], [5.085, 9.505, 9.018], [2.894, 5.185, 1.215], [9.709, 5.124, 5.237], [5.716, 8.094, 5.199], [5.826, 7.56, 7.6], [1.669, 5.415, 5.432], [1.39, 7.201, 3.174], [6.945, 6.446, 2.588], [4.531, 3.313, 9.794], [1.508, 1.083, 3.661], [9.288, 1.541, 2.772], [7.018, 5.429, 5.027], [8.771, 2.933, 10.384], [6.509, 5.012, 0.306], [4.455, 5.517, 6.325], [7.687, 9.597, 7.971], [7.88, 0.301, 0.824], [5.412, 9.967, 1.611], [4.48, 2.11, 1.994], [9.769, 6.606, 8.551], [9.257, 9.109, 9.765], [2.17, 0.919, 6.39], [1.844, 5.11, 8.341], [5.585, 4.028, 3.03], [6.602, 10.42, 5.726], [3.84, 8.637, 3.006], [0.304, 4.565, 0.083], [4.156, 6.025, 9.649], [4.846, 1.303, 7.261]], "Zr": [[4.791, 4.199, 1.134], [8.216, 0.463, 4.252], [9.636, 8.632, 7.795], [5.4, 9.721, 3.856], [3.793, 4.508, 8.25], [6.786, 3.078, 9.463], [6.984, 9.642, 9.842], [7.821, 7.339, 4.357], [0.323, 5.406, 7.038]]}}, "run_times": ["melt and quench on the learned potential PET-MAD-S 1.6, 3 runs (99 atoms): 5,628 to 5,799 s each on 4 vCPUs (Intel Xeon).", "r²SCAN+rVV10 relaxation in VASP, 6 runs (99 to 102 atoms): 320 to 523 s each on 16 vCPUs (AMD EPYC).", "r²SCAN response to a field in VASP, 4 runs (99 to 102 atoms): 550 to 1,236 s each on 16 vCPUs (AMD EPYC, Intel Xeon).", "r²SCAN+rVV10 force constants in VASP, 4 runs (99 to 102 atoms): 390 to 1,020 s each on 16 vCPUs (AMD EPYC, Intel Xeon).", "r²SCAN+rVV10 elastic constants in VASP, 6 runs (99 to 102 atoms): 519 to 881 s each on 16 vCPUs (AMD EPYC, Intel Xeon).", "HSE06 levels in VASP, 4 runs (99 to 102 atoms): 122 to 187 s each on 16 vCPUs (AMD EPYC).", "r²SCAN optical spectrum in VASP, 4 runs (99 to 102 atoms): 349 to 625 s each on 16 vCPUs (AMD EPYC).", "melt and quench on the learned potential PET-MAD-S 1.6 (with VASP's single points, to correct its pressure), 3 runs (102 atoms): 7,954 to 7,985 s each on 4 vCPUs (AMD EPYC)."]}